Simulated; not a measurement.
{"subject": "Diffusion of one Ni adatom on monolayer WSe₂", "series": ["Adatoms on monolayer WSe₂, in which the adatom changes", "Ni adatoms on free-standing monolayers, in which the monolayer changes"], "substrate": "The cell has W₁₆Se₃₂ and one adatom, in 13.20 × 13.20 Å at 60°, and is 18.8 Å high. The sheet is free-standing, with no atom held, and its unstrained r²SCAN+rVV10 lattice constant is 3.299 Å. The clean slab was relaxed in each semilocal method, also from one random shake, which found nothing lower by over 0.02 eV.", "method": {"r²SCAN+rVV10": "Plane-wave PAW in the DFT code, with a cutoff of 510 eV (the middle of a smooth one), 2 × 2 k-points centred on Γ, Gaussian smearing of 0.01 eV extrapolated to zero, and a dipole correction. Spin is collinear, with a free moment. Each site and saddle is converged to 0.03 eV/Å on DFT's own forces, and each saddle's DFT curvature along its path is negative or nearly zero, unless a doubt says otherwise. Forces had an SCF tolerance of 1e-6 eV an atom, which is looser than the default. Each energy had the default, and the program's search for lower electronic states.", "rev-vdW-DF2": "Converged in the same way at its own lattice constant (+0.2%), with a cutoff of 420 eV. Its points began at r²SCAN+rVV10's, and it had no search of its own for other sites or paths.", "PBEsol": "Converged in the same way at its own lattice constant (-0.9%), with a cutoff of 420 eV. Its points began at r²SCAN+rVV10's, and it had no search of its own for other sites or paths.", "HSE06+D3(BJ)": "Single points on r²SCAN+rVV10's structures, at 420 eV, with the search for lower electronic states. D3 has its published weights, under which its coefficients can jump along a path, so the barriers are HSE06's without it. Only each route's highest saddle was repeated.", "search": "The learned potential PET-OMat-S v1.0.0 and then PET-OMAD-S v1.0.0, corrected to this case's 11 r²SCAN+rVV10 points, proposed the structures. From 6 unlike places it found 2 sites and traced 2 paths between sites. Exchange with the surface's atoms isn't covered. Every energy here is DFT's, but which sites a saddle joins, and the stability of each point in other directions, rest on that corrected potential.", "left_out": "The energies have no zero-point or thermal part, and no spin–orbit coupling. The cell is neutral, and the surface has no defects but those named."}, "known_errors": ["Against 87 measured barriers on flat faces, mostly of metals, r²SCAN+rVV10's median error is 26% (0.08 eV), more often too high than too low, which misses our mark of 20%. Between cases that share an adatom or a substrate and differ by over 0.1 eV, it has the right order in 169 of 186 pairs, with a mean error of 47% of the mean difference. The measurements have errors too, and those of different laboratories sometimes differ severalfold. Only 9 of them aren't on metals (Ge(001), Si(001), TiO2(110), graphene), and there the median error is 31% (0.09 eV), or 26% in PBEsol.", "Against 26 measured adsorption energies of metal atoms, nearly all on metals, r²SCAN+rVV10's median error is 26% (0.53 eV; always guessing the measured median gives 15%), and it binds too strongly in 21. That misses our mark of 10%.", "A harder search from other starts, begun on another potential, was made for 10 random cases of this sort. It changed 1 of 8 barriers by over 0.03 eV (+0.03 eV), and 1 more had a value in only one of the searches. Rearranged structures are only met by chance, and it met one over 0.1 eV below the usual search's lowest in none of those cases. In one its lowest site was 0.4 eV (15%) higher.", "In 5 random cases on sheets, a wider cell changed barriers by a mean of 0.01 eV (2% of their mean size) and at most 0.02 eV, and adsorption energies by a mean of 0.03 eV (1% of their mean size) and at most 0.08 eV. In 1 case the larger cell gave no barrier."], "meanings": "An adsorption energy is from the clean slab and the free atom, and is negative where the atom binds. A barrier for hopping is the highest saddle on the lowest route that was found from the adatom's lowest site to a copy of it, less that site's energy. A structure counts as rearranged, and not as a site, if an atom of the slab has left its place, or if the adatom lies over 2 Å below where it would touch the slab from above (by covalent radii).", "doubts": ["Some of these results are doubtful; see the notes after them."], "energies_eV": {"barrier for hopping, in the easiest direction": {"r²SCAN+rVV10": 1.064, "rev-vdW-DF2": 0.951, "PBEsol": 1.04, "HSE06": 0.966}, "adsorption energy": {"r²SCAN+rVV10": -2.591, "rev-vdW-DF2": -2.789, "PBEsol": -3.388, "HSE06+D3(BJ)": -1.924}}, "agreement_between_methods": ["The barrier for hopping spans 0.113 eV among these 4 methods, or 11% of their mean size.", "The adsorption energy spans 1.464 eV among these 4 methods, or 55% of their mean size.", "They agree on the sign of each energy that more than one of them gives."], "beyond_DFT": "A repeat in the RPA gave no value, as a run crashed, or ran out of time or memory.", "rates_per_second": {"about": "At 25, 100, 250 and 400 °C, for crossing one copy of that saddle from the site that its barrier counts from, by transition-state theory with no tunnelling or recrossing. Every method takes r²SCAN+rVV10's prefactors, which treat the adatom alone, on a held slab, as a quantum harmonic oscillator. The prefactors haven't been checked against measurements, and an error of 0.1 eV in a barrier changes a rate 49-fold at 25 °C and 5.6-fold at 400 °C.", "hopping, in the easiest direction": {"prefactor": "6.2e12, 6.2e12, 6.1e12, 6.1e12 (from vibrations of 6.4, 6.4 and 6.5 THz at the site, and 5.5 and 8.1 THz across the saddle)", "r²SCAN+rVV10": "6.4e-6, 2.6e-2, 3.4e2, 6.6e4", "rev-vdW-DF2": "5.2e-4, 8.8e-1, 4.2e3, 4.6e5", "PBEsol": "1.6e-5, 5.5e-2, 5.8e2, 9.9e4", "HSE06": "2.9e-4, 5.5e-1, 3.0e3, 3.6e5", "fastest_over_slowest": "81, 34, 12, 7"}}, "routes_in_r²SCAN+rVV10": {"barrier for hopping, in the easiest direction": "Routes of this height span the whole plane. On the corrected potential one of them has 2 moves, of 2.0 and 2.0 Å, and advances by (1.6, -2.9) Å."}, "sites_and_saddles_in_r²SCAN+rVV10": {"lowest site": {"place": "the site above W", "nearest_neighbours_A": "3 Se at 2.21, 1 W at 2.57", "height_over_the_clean_slab's_outermost_atom_A": 0.95, "most_displaced_atom_of_the_slab": "Se, by 0.13 Å", "adatom's_Bader_charge_e": 0.22, "adatom's_Hirshfeld_moment_muB": 0.0, "highest_filled_and_lowest_empty_level_at_the_sampled_k_points_from_the_vacuum_eV": {"r²SCAN+rVV10": [-5.07, -3.35], "HSE06+D3(BJ)": [-5.42, -3.07]}, "atoms_around_the_adatom_A": "Ni 0.00 0.00 0.00; Se 1.75 1.01 -0.89; Se -1.75 1.01 -0.89; Se 0.00 -2.02 -0.89; W 0.00 0.00 -2.57; Se 0.00 3.82 -0.94; Se -3.31 -1.91 -0.94; Se 3.31 -1.91 -0.94"}, "saddle of the hop": {"energy_over_the_lowest_site_eV": 1.064, "place": "0.7 Å from a hexagon's centre", "nearest_neighbours_A": "2 Se at 2.13, 1 Se at 2.73, 1 W at 2.91", "height_over_the_clean_slab's_outermost_atom_A": 1.09, "most_displaced_atom_of_the_slab": "Se, by 0.21 Å", "adatom's_Bader_charge_e": 0.25, "adatom's_Hirshfeld_moment_muB": 0.0, "highest_filled_and_lowest_empty_level_at_the_sampled_k_points_from_the_vacuum_eV": {"r²SCAN+rVV10": [-4.74, -3.47], "HSE06+D3(BJ)": [-5.2, -3.19]}, "adatom's_rough_share_of_the_motion_along_the_path": 0.92, "atoms_around_the_adatom_A": "Ni 0.00 0.00 0.00; Se -1.85 -0.23 -1.04; Se 1.85 -0.23 -1.04; Se 0.00 2.52 -1.05; W 0.00 -1.17 -2.67; Se 0.00 -3.12 -1.06; W 1.68 1.63 -2.74; W -1.69 1.63 -2.74"}, "other site 1": {"energy_over_the_lowest_site_eV": 0.464, "place": "a hexagon's centre", "nearest_neighbours_A": "3 Se at 2.14, 3 W at 2.67", "height_over_the_clean_slab's_outermost_atom_A": 0.25, "most_displaced_atom_of_the_slab": "Se, by 0.27 Å", "adatom's_Bader_charge_e": 0.03, "adatom's_Hirshfeld_moment_muB": 0.0, "highest_filled_and_lowest_empty_level_at_the_sampled_k_points_from_the_vacuum_eV": {"r²SCAN+rVV10": [-4.94, -3.46]}, "atoms_around_the_adatom_A": "Ni 0.00 0.00 0.00; Se 1.85 -1.07 -0.11; Se 0.00 2.14 -0.11; Se -1.85 -1.07 -0.11; W 0.00 -1.95 -1.83; W 1.69 0.97 -1.83; W -1.69 0.98 -1.83; Se 0.00 -3.86 -0.22; Se 3.34 1.93 -0.22; Se -3.35 1.93 -0.22; Se 1.62 -0.94 -3.49; Se -1.62 -0.94 -3.49; Se 0.00 1.88 -3.49"}}, "clean_surface": {"band_edges_on_a_Γ_centred_3x3_mesh_from_the_vacuum_eV": {"r²SCAN+rVV10": [-5.35, -3.64], "HSE06+D3(BJ)": [-5.48, -3.44]}, "the_same_at_the_k_points_of_the_adatom's_runs,_which_can_miss_the_edges": {"r²SCAN+rVV10": [-5.51, -3.41], "HSE06+D3(BJ)": [-5.66, -3.18]}}, "free_atom": {"moment_muB": {"r²SCAN+rVV10": 2.0, "rev-vdW-DF2": 2.0, "PBEsol": 2.0, "HSE06+D3(BJ)": 2.0}}, "notes_on_the_results": {"doubts": ["For the free atom, the program warned in rev-vdW-DF2 of unfinished search."]}, "run_times": ["r²SCAN+rVV10 scan of a sheet's lattice constant in the DFT code (3 atoms): 15 s on 8 vCPUs (AMD EPYC).", "r²SCAN+rVV10 relaxation of a clean slab (48 atoms): 190 s on 16 vCPUs (AMD EPYC).", "search for sites and paths on the learned potential PET-OMat-S v1.0.0 (49 atoms): 67 s on 8 vCPUs (AMD EPYC).", "r²SCAN+rVV10 single points that steer the search in the DFT code, 2 runs (49 atoms): 212 to 483 s each on 16 vCPUs (AMD EPYC, Intel Xeon).", "search for sites and paths on the learned potential PET-OMAD-S v1.0.0, corrected to the DFT points so far, 3 runs (49 atoms): 84 to 132 s each on 8 vCPUs (AMD EPYC).", "r²SCAN+rVV10 points that settle a minimum, and its search for lower states, in the DFT code, 2 runs (49 atoms): 495 to 504 s each on 16 vCPUs (AMD EPYC 9755, Intel Xeon).", "r²SCAN+rVV10 points that settle a saddle, and its search for lower states, in the DFT code (49 atoms): 490 s on 16 vCPUs (AMD EPYC).", "r²SCAN+rVV10 single point of a clean slab, with the search for lower states, in the DFT code (48 atoms): 222 s on 16 vCPUs (AMD EPYC 9R45).", "r²SCAN+rVV10 states of a free atom in the DFT code (1 atoms): 150 s on 8 vCPUs (AMD EPYC).", "r²SCAN+rVV10 single point of a clean slab, for its band edges, in the DFT code (48 atoms): 8 s on one H200.", "r²SCAN+rVV10 single points for the adatom's vibrations in the DFT code, 2 runs (49 atoms): 181 to 278 s each on 16 vCPUs (AMD EPYC, Intel Xeon).", "rev-vdW-DF2 scan of a sheet's lattice constant in the DFT code (3 atoms): 22 s on 8 vCPUs (AMD EPYC).", "rev-vdW-DF2 relaxation of a clean slab, 2 runs (48 atoms): 28 to 226 s each on 16 vCPUs (Intel Xeon).", "rev-vdW-DF2 single point of a clean slab, with the search for lower states, in the DFT code (48 atoms): 161 s on 16 vCPUs (Intel Xeon).", "rev-vdW-DF2 states of a free atom in the DFT code (1 atoms): 288 s on 8 vCPUs (AMD EPYC).", "rev-vdW-DF2 points that settle a minimum, and its search for lower states, in the DFT code (49 atoms): 364 s on 16 vCPUs (Intel Xeon).", "rev-vdW-DF2 points that settle a saddle, and its search for lower states, in the DFT code (49 atoms): 641 s on 16 vCPUs (Intel Xeon).", "PBEsol scan of a sheet's lattice constant in the DFT code (3 atoms): 18 s on 8 vCPUs (AMD EPYC).", "PBEsol relaxation of a clean slab, 2 runs (48 atoms): 20 to 72 s each on 16 vCPUs (AMD EPYC, Intel Xeon).", "PBEsol single point of a clean slab, with the search for lower states, in the DFT code (48 atoms): 121 s on 16 vCPUs (Intel Xeon).", "PBEsol states of a free atom in the DFT code (1 atoms): 58 s on 8 vCPUs (AMD EPYC).", "PBEsol points that settle a minimum, and its search for lower states, in the DFT code (49 atoms): 188 s on 16 vCPUs (Intel Xeon).", "PBEsol points that settle a saddle, and its search for lower states, in the DFT code (49 atoms): 325 s on 16 vCPUs (Intel Xeon).", "HSE06+D3(BJ) single point of a clean slab, with the search for lower states, in the DFT code (48 atoms): 1,375 s on 32 vCPUs (AMD EPYC 9755).", "HSE06+D3(BJ) states of a free atom in the DFT code (1 atoms): 130 s on 8 vCPUs (AMD EPYC).", "HSE06+D3(BJ) single point of a clean slab, for its band edges, in the DFT code (48 atoms): 103 s on 32 vCPUs (AMD EPYC 9755).", "HSE06+D3(BJ) single points, with the search for lower states, in the DFT code (49 atoms): 66 s on one H100.", "RPA single points on PBEsol's orbitals in the DFT code, with no result as it passed its time limit: 7,204 s on one H100.", "RPA single points on PBEsol's orbitals in the DFT code, with no result as it ran out of memory: 240 s on 4 vCPUs (Intel Xeon)."]}